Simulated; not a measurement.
{"formula": "ScPt4ZnGa2", "space_group": "P4/mmm", "property": "plasma frequency and Fermi velocity", "method": {"name": "r²SCAN", "program": "The DFT code and BoltzTraP2 26.3.1", "known_error": "In our tests on 28 metals, its plasma frequencies missed the measured ones by 13% in the median and were mostly too high, most of all in the magnets Fe and FeSn, at 1.7 and 2.6 times the measured."}, "notes": ["BoltzTraP2 interpolated the bands from 384 irreducible k-points. The sums over the Fermi surface are at 300 K, without spin–orbit coupling. The plasma frequency is Drude's, unscreened. All electrons are taken to have one mean free path λ, which isn't calculated. Correlations that make electrons heavier are left out."], "structure": {"cell": {"a": 4.626, "c": 5.71}, "sites": [["Sc", "1a", 0, 0, 0], ["Pt", "4i", 0, 0.5, 0.2575], ["Zn", "1d", 0.5, 0.5, 0.5], ["Ga", "1b", 0, 0, 0.5], ["Ga", "1c", 0.5, 0.5, 0]], "relaxed_in": "r²SCAN", "starting_structure": "a calculated one from the Open Quantum Materials Database"}, "values": {"plasma_frequency_eV": 6.04, "rms_fermi_velocity_1e5_m_per_s": 8.94, "resistivity_times_mean_free_path_1e-16_ohm_m2": 12.2, "lowest_plasma_frequency_eV": 2.16, "highest_plasma_frequency_eV": 7.24, "resistivity_times_mean_free_path_along_best_axis_1e-16_ohm_m2": 8.59, "resistivity_times_mean_free_path_along_worst_axis_1e-16_ohm_m2": 80.1}, "ground_state": {"method": "r²SCAN", "program": "dft", "energy_above_hull_meV_per_atom": 100, "magnetic_order": "none"}, "notes_on_the_results": {"notes": ["The plasma frequency is 7.24 eV in the ab plane and 2.16 along c, with a root mean square of 6.04. On their own k-mesh, these sums have 0.27 states per eV and atom at the Fermi level.", "The resistivity times λ is 8.59 × 10⁻¹⁶ Ω m² in the ab plane and 80.1 along c, with a harmonic mean of 12.2."]}, "run_times": {"this_property": ["r²SCAN single point with band energies, 2 runs (8 atoms, 360 k-points): 10 s (bands at 70 k-points) and 11 s (bands at 164 k-points) on 4 vCPUs (AMD EPYC).", "r²SCAN single point with band energies, 3 runs (8 atoms, 360 k-points): from 5 s (bands at 384 k-points) to 18 s (bands at 320 k-points) on 16 vCPUs, summing to 33 s.", "BoltzTraP2, band interpolation and Boltzmann transport, 3 runs (8 atoms, 5 bands): from 7 s (70 irreducible k-points) to 8 s (384 irreducible k-points) on 4 vCPUs (AMD EPYC), summing to 23 s.", "Together these used 12 vCPU-minutes."]}}